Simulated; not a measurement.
{"formula": "Rb3Dy2YS6", "space_group": "C2/m", "property": "orbital make-up of the electronic states", "method": {"name": "r²SCAN+rVV10, with Löwdin's projections of the states", "program": "our DFT code", "known_error": "In our tests on 61 crystals, our DFT code and VASP agreed within 0.05 eV on a centre and 1 point on a share nine times in ten, but another choice of orbitals often changes a share by 10 to 60% of itself, and typically moves a centre by 0.1 eV, or by 0.3 for an early metal's d and 0.7 for a metal's p."}, "notes": ["Our DFT code projects the states on free atoms' orbitals, made orthogonal by Löwdin's method, and our own script averages over energy, so counts and shares are approximate.", "A shell's centre is the mean energy of the middle 80% of its filled states, over all its element's atoms, and its marks are the means around their 10% and 90% points. Its count includes its share of the bonds, so a formally empty shell has one too.", "Energies are from the valence-band top, and states are counted down to −17 eV. A shell may have gaps between its marks, so its centre is a mean and needn't be a level. Weight in a distant band can pull a mark far out, and the centre too.", "The shares of the highest filled and the lowest empty state are means over any states that are degenerate with them. Those within 0.3 eV can differ, since a flatter band nearby can outweigh that state.", "The rest of the states lies in shells that aren't named, such as most elements' outer s, or in no orbital, as between the atoms. Most metals' empty p shells aren't projected on, so their neighbours' counts and shares take in part of that weight.", "The d shells of Dy and Y are wide enough to take in part of the neighbours' states, so their weight in the filled states can be too high.", "These states are calculated without spin–orbit coupling, which would split Rb 4p.", "The remaining notes are on the crystal's structure and ground state.", "Dy is calculated as trivalent, with its 4f electrons held in the core, so their moment and levels are left out. Its PAW file is pslibrary's, regenerated with an added f projector that was set by agreement with VASP.", "The gap in r²SCAN+rVV10 is usually too narrow, but the 4f levels that are left out, above all Pr's and Tb's, can really lie inside a wide gap, and make the real one narrower still."], "values": {"filled_shells": {"Rb 4p": {"electrons_per_atom": 6.0, "centre_eV": -10.13, "lower_mark_eV": -10.8, "upper_mark_eV": -9.9}, "Dy 5d": {"electrons_per_atom": 1.8, "centre_eV": null, "lower_mark_eV": null, "upper_mark_eV": -1.1}, "Y 4d": {"electrons_per_atom": 1.7, "centre_eV": null, "lower_mark_eV": null, "upper_mark_eV": -1.1}, "S 3p": {"electrons_per_atom": 4.9, "centre_eV": -1.42, "lower_mark_eV": -2.5, "upper_mark_eV": -0.5}}, "shares_within_0.3_eV_of_the_valence_band_top_percent": {"S 3p": 95, "Dy 5d": 1, "Y 4d": 1, "the rest": 3}, "shares_within_0.3_eV_of_the_conduction_band_bottom_percent": {"Dy 5d": 46, "Y 4d": 24, "S 3p": 8, "the rest": 22}, "shares_of_the_highest_filled_state_percent": {"S 3p": 99, "the rest": 1}, "shares_of_the_lowest_empty_state_percent": {"Dy 5d": 46, "Y 4d": 24, "S 3p": 6, "the rest": 23}}, "structure": {"cell": {"a": 6.997, "b": 12.12, "c": 7.959, "beta": 107.04}, "sites": [["Rb", "2a", 0, 0, 0], ["Rb", "4g", 0, 0.3334, 0], ["Dy", "4h", 0, 0.1667, 0.5], ["Y", "2d", 0, 0.5, 0.5], ["S", "4i", 0.2308, 0, 0.6938], ["S", "8j", 0.2315, 0.3331, 0.6938]], "relaxed_in": "r²SCAN+rVV10", "starting_structure": "a calculated one from the Alexandria database"}, "ground_state": {"method": "r²SCAN+rVV10", "program": "our DFT code", "energy_above_hull_meV_per_atom": 0, "magnetic_order_without_4f_moments": "none"}, "notes_on_the_results": {"notes": ["Part of Dy 5d lies far down, among the s bands, which pull its lower mark down to −11.2 eV, and can pull its centre too, which comes out at −2.87 eV, so neither is given as a value.", "Part of Y 4d lies far down, among the s bands, which pull its lower mark down to −11.1 eV, and can pull its centre too, which comes out at −2.77 eV, so neither is given as a value.", "The highest energy at which Rb 4p holds most of the states is −9.57 eV, and the next band begins 6.40 eV above that."]}, "run_times": {"this_property": ["Our DFT code, r²SCAN+rVV10 single point with density of states (12 atoms, 100 k-points, 800-point k-mesh for the density of states): 54 s on 16 vCPUs (Intel Xeon)."]}}